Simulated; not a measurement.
{"formula": "Y2CoF8", "space_group": "C2/m", "property": "electric field gradients and quadrupole couplings", "method": {"name": "r²SCAN+U (U = 2.3 eV on Co)", "program": "dft", "known_error": "In our tests on 74 crystals, none a known magnet or with a U, 83 quadrupole couplings lay typically 10% from the measured ones, but small ones can be far off, and in four salts with nearly degenerate d orbitals Fe's Mössbauer splittings were mostly 1.6 to 3 times too large."}, "notes": ["The gradients are for atoms at rest. Vzz is the tensor's principal value of largest size. A coupling is the size of eQVzz/h, for the isotope's tabulated quadrupole moment Q (Stone, IAEA, INDC(NDS)-0833, 2021). A site's number counts its element's sites in the structure's order.", "The gradients are those of the magnetic state, whose order, uneven filling of the orbitals or slight distortion can give a site a gradient or an asymmetry that the structure's symmetry forbids. Where it makes a site's atoms differ, the largest is given. An NQR line leaves out the hyperfine field of that order, which would split it.", "The remaining notes are on the crystal's structure and ground state.", "In our tests on five chlorides and bromides, the gap in r²SCAN with a U was up to 1.5 eV too narrow. We have tested no fluoride, whose gap may be several eV too narrow.", "r²SCAN+U can choose the wrong magnetic order, or give one to a crystal that really has none."], "caution": "The crystal's structure or ground state is in some doubt; see the notes after the results.", "structure": {"cell": {"a": 9.498, "b": 7.041, "c": 4.569, "beta": 108.36}, "sites": [["Y", "4i", 0.3248, 0, 0.6161], ["Co", "2a", 0, 0, 0], ["F", "4i", 0.1326, 0, 0.7529], ["F", "4i", 0.4213, 0, 0.2024], ["F", "8j", 0.1504, 0.1927, 0.2656]], "relaxed_in": "r²SCAN+U (U = 2.3 eV on Co)", "starting_structure": "a calculated one from the Alexandria database"}, "values": {"sites": {"Y": {"Vzz_1e21_V_per_m2": 8.18, "asymmetry": 0.59}, "Co": {"Vzz_1e21_V_per_m2": -9.89, "asymmetry": 0.42, "Vzz_axis": "at 79° to its shortest bond (to F)", "isotope": "59Co", "quadrupole_coupling_size_MHz": 100, "highest_NQR_line_MHz": 21.1}, "F1": {"Vzz_1e21_V_per_m2": 7.69, "asymmetry": 0.38}, "F2": {"Vzz_1e21_V_per_m2": -3.27, "asymmetry": 0.72}, "F3": {"Vzz_1e21_V_per_m2": -5.05, "asymmetry": 0.59}}}, "ground_state": {"method": "r²SCAN+U", "program": "dft", "energy_above_hull_meV_per_atom": 52, "magnetic_order": "ferromagnetic", "kind_of_order_is_decided_in_this_method": false}, "notes_on_the_results": {"notes": ["By Löwdin's projections, Co's d orbitals hold 7.18 electrons, and dxy + dx²−y² − (dxz + dyz)/2 − dz² is −0.40, with z along the axis of Vzz. These counts move charge from anions to cations, so they compare only between sites with like neighbours, and to about 0.03 electron. A positive imbalance makes Vzz more positive, but uneven p orbitals, which aren't counted, often outweigh it.", "The remaining notes are on the crystal's structure and ground state.", "The magnetic order is undecided, since the lowest states are too close to rank with confidence.", "The gap depends on the order: in r²SCAN+U and on the same k-points, another state, with opposed spins and no net moment, has a gap that is 0.06 eV wider.", "The electrons with a U may settle in several states, and this is the lowest that a search found in this cell."]}, "run_times": {"this_property": ["r²SCAN+U single point with electric field gradients (11 atoms, 256 k-points, spin-polarised): 15 s on 16 vCPUs (AMD EPYC).", "r²SCAN+U single point (11 atoms, 256 k-points, spin-polarised): 18 s on 16 vCPUs (AMD EPYC).", "Together these used 8.8 vCPU-minutes."]}}